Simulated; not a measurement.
{"material": "Pt₃Sn(111) on ZrO₂(110) (polar orthorhombic hafnia structure)", "family": "metal films on oxides and halides", "design": {"metal": "Pt3Sn(111)", "substrate": "o-ZrO2(110)"}, "interface": "Pt₃Sn(111) on ZrO₂(110) (polar orthorhombic hafnia structure)", "metal_structure": "L1₂", "model": "A clean film on a clean face, at 0 K. It is strained to a common cell with at least six of its atoms to a layer, and never to a smaller one or a multiple of that, even where the two lattices match, so it usually meets the face at many different sites. The work of adhesion is the work to part them, or twice the metal's surface energy if that is less. The contact angle follows from it by the Young–Dupré equation.", "method": "r²SCAN+rVV10 with PAW at 450 eV, in the DFT code. The learned potential PET-MAD searched for the face's reconstruction and the film's placing, and DFT relaxed the lowest that it found, with the ceramic's lower half held and the film's outer layers rigid. There is no dipole correction. Each material's crystal and surface energy, and an insulator's band edges, were calculated once beforehand, and aren't among this design's timed runs.", "check_against_measurements": {"summary": "The work of adhesion was compared with published wetting, mostly read at second hand (Harding 1970, Ogino 1973, Li 1992, Gladkikh 2015, and others). Nearly all is of liquid drops, whose works were divided by 0.78, the median ratio of the liquids' measured tensions to the calculated surface energies. On 46 pairs, changes were 0.73 J/m² off, against 0.84 for predicting none, but changes of substrate alone were no better than predicting none, and Fe, Co and Ni on silica came out about 1 J/m² too low. So the least change is supported only for a change of metal. A single contact angle, fitted to all pairs, does better, at 0.60. Pairs that reacted in the laboratory were left out, though some are allowed here, such as Ti on MgO. The angle was not scored, and the height and the barrier are unchecked. Three pairs that were found later, on Y₂O₃ and BaTiO₃, were missed by 0.4 to 0.6 J/m², and leave those figures nearly as they are. Only 16 of the listed crystals were compared, so the rest are unchecked, as are films of Sb, Bi and compounds.", "properties": {"work of adhesion": {"bar": "missed, with an error in a change of 0.73 J/m² where at most 0.45 was allowed, and 73% of signs right where 80% were needed", "least_change_taken_as_resolved": "0.8 J/m²"}}, "failed": {"a work of adhesion's change between two substrates": "an error in a change of 0.68 J/m², against a bar of 0.45 and 0.60 for predicting no change"}}, "known_limit": "The work to part is the strained film's, while the metal's surface energy is the unstrained one. The contact angle, the cap on the work of adhesion and any interface energy therefore mix the two, and may be biased where the strain changes the film's area by over 5%, as it does in this cell. The size of that bias wasn't calculated.", "warnings": ["The film is perfectly ordered, and none of its elements is let gather at a face. Its contact angle is only formal."], "work_of_adhesion_J_per_m2": 1.5, "work_to_part_J_per_m2": 1.5, "work_to_part_before_sides_relax_J_per_m2": 2.03, "work_to_part_by_PET_MAD_J_per_m2": 1.0, "given_back_as_sides_relax_J_per_m2": {"film": 0.18, "ceramic": 0.34}, "contact_angle_degrees": 97, "metal_surface_energy_J_per_m2": 1.71, "ceramic_surface_energy_mean_of_both_faces_J_per_m2": 1.87, "first_layer_above_highest_ceramic_atom_angstrom": 2.22, "first_layer_to_nearest_ceramic_atom": {"Pt–O": {"least_angstrom": 2.09, "mean_angstrom": 2.87, "film_atoms": 15, "film_atoms_near_the_least": 4, "near_means_within_angstrom": 0.35}, "Pt–Zr": {"least_angstrom": 2.81, "mean_angstrom": 3.11, "film_atoms": 15, "film_atoms_near_the_least": 9, "near_means_within_angstrom": 0.35}, "Sn–O": {"least_angstrom": 2.05, "mean_angstrom": 2.55, "film_atoms": 5, "film_atoms_near_the_least": 3, "near_means_within_angstrom": 0.35}, "Sn–Zr": {"least_angstrom": 3.28, "mean_angstrom": 3.45, "film_atoms": 5, "film_atoms_near_the_least": 5, "near_means_within_angstrom": 0.35}}, "in_the_top_angstrom_of_a_cell_of_the_bare_face": "4 O and 2 Zr", "area_angstrom2": 148.6, "film_principal_strains": [0.0354, 0.031], "angle_as_laid_between_film_shortest_in_plane_bond_and_face_shortest_repeat_degrees": 29.9, "k_mesh": [3, 2, 1], "electron_barrier_with_HSE06_edges_eV": 2.7, "ceramic_HSE06_gap_on_its_mesh_eV": 5.52, "barrier_range_over_the_middle_atoms_eV": 0.47, "barrier_definition": "The bulk's HSE06 conduction edge, lined up on the electrostatic potential at the slab's middle atoms, less the slab's r²SCAN+rVV10 Fermi level. The range is the span of those atoms' line-ups. That span is between single sites of a thin, relaxed slab, and isn't the mean's error. In 173 test designs the innermost atoms alone moved the mean by at most about 0.25 eV.", "bulk_HSE06_and_r2SCAN_edges_seconds_on_16_CPUs": 137, "crystals": ["ZrO₂ is indexed in Pca21, with a = 5.271 Å, b = 5.061 Å, c = 5.084 Å, as DFT relaxed it. It started from the Materials Project's entry mp-556605, which PET-MAD relaxed first.", "Pt₃Sn is indexed in Pm-3m, with a = 4.010 Å, as DFT relaxed it. It started from the Crystallography Open Database's entry 1523555, which PET-MAD relaxed first."], "structure_relaxed_by_PET_MAD": {"cell_angstrom": [[0.0, -10.169, 0.0], [14.615, -5.084, 0.0], [0.0, 0.0, 29.642]], "elements": ["O", "O", "O", "O", "O", "O", "O", "O", "O", "O", "O", "O", "Zr", "Zr", "Zr", "Zr", "Zr", "Zr", "Zr", "Zr", "O", "O", "O", "O", "O", "O", "O", "O", "Zr", "Zr", "Zr", "Zr", "Zr", "Zr", "Zr", "Zr", "O", "O", "O", "O", "O", "O", "O", "O", "O", "O", "O", "O", "O", "O", "O", "O", "O", "O", "O", "O", "O", "O", "O", "O", "Zr", "Zr", "Zr", "Zr", "Zr", "Zr", "Zr", "Zr", "O", "O", "O", "O", "O", "O", "O", "O", "Zr", "Zr", "Zr", "Zr", "Zr", "Zr", "Zr", "Zr", "O", "O", "O", "O", "O", "O", "O", "O", "O", "O", "O", "O", "O", "O", "O", "O", "O", "O", "O", "O", "O", "O", "O", "O", "Zr", "Zr", "Zr", "Zr", "Zr", "Zr", "Zr", "Zr", "O", "O", "O", "O", "O", "O", "O", "O", "Zr", "Zr", "Zr", "Zr", "Zr", "Zr", "Zr", "Zr", "O", "O", "O", "O", "O", "O", "O", "O", "O", "O", "O", "O", "Pt", "Pt", "Pt", "Pt", "Pt", "Pt", "Pt", "Pt", "Pt", "Pt", "Pt", "Pt", "Pt", "Pt", "Pt", "Sn", "Sn", "Sn", "Sn", "Sn", "Pt", "Pt", "Pt", "Pt", "Pt", "Pt", "Pt", "Pt", "Pt", "Pt", "Pt", "Pt", "Pt", "Pt", "Pt", "Sn", "Sn", "Sn", "Sn", "Sn", "Pt", "Pt", "Pt", "Pt", "Pt", "Pt", "Pt", "Pt", "Pt", "Pt", "Pt", "Pt", "Pt", "Pt", "Pt", "Sn", "Sn", "Sn", "Sn", "Sn", "Pt", "Pt", "Pt", "Pt", "Pt", "Pt", "Pt", "Pt", "Pt", "Pt", "Pt", "Pt", "Pt", "Pt", "Pt", "Sn", "Sn", "Sn", "Sn", "Sn"], "positions_angstrom": [[4.822, -8.962, 5.5], [4.822, -3.877, 5.5], [12.129, -8.962, 5.5], [12.129, -14.046, 5.5], [0.413, -6.737, 5.522], [0.413, -1.652, 5.522], [7.721, -6.737, 5.522], [7.721, -11.821, 5.522], [4.932, -6.33, 5.686], [4.932, -11.414, 5.686], [12.239, -6.33, 5.686], [12.239, -11.414, 5.686], [3.23, -10.152, 5.941], [3.23, -5.068, 5.941], [10.538, -10.152, 5.941], [10.538, -5.068, 5.941], [6.601, -10.244, 5.969], [6.601, -5.159, 5.969], [13.908, -10.244, 5.969], [13.908, -5.159, 5.969], [1.313, -9.323, 6.035], [1.313, -4.239, 6.035], [8.621, -9.323, 6.035], [8.621, -4.239, 6.035], [2.828, -6.889, 6.818], [2.828, -1.805, 6.818], [10.136, -6.889, 6.818], [10.136, -11.974, 6.818], [4.805, -7.635, 7.251], [4.805, -2.55, 7.251], [12.112, -7.635, 7.251], [12.112, -12.719, 7.251], [0.976, -7.603, 7.267], [0.976, -2.519, 7.267], [8.283, -7.603, 7.267], [8.283, -12.688, 7.267], [6.502, -8.898, 7.598], [6.502, -3.813, 7.598], [13.809, -8.898, 7.598], [13.809, -13.982, 7.598], [3.626, -9.427, 7.717], [3.626, -4.342, 7.717], [10.934, -9.427, 7.717], [10.934, -4.342, 7.717], [6.559, -6.336, 7.718], [6.559, -11.421, 7.718], [13.867, -6.336, 7.718], [13.867, -11.421, 7.718], [1.343, -8.905, 9.092], [1.343, -3.821, 9.092], [8.65, -8.905, 9.092], [8.65, -3.821, 9.092], [4.204, -6.914, 9.13], [4.204, -1.83, 9.13], [11.512, -6.914, 9.13], [11.512, -11.998, 9.13], [1.444, -6.356, 9.201], [1.444, -1.271, 9.201], [8.752, -6.356, 9.201], [8.752, -11.44, 9.201], [6.929, -10.147, 9.422], [6.929, -5.062, 9.422], [14.237, -10.147, 9.422], [14.237, -5.062, 9.422], [3.11, -10.186, 9.591], [3.11, -5.102, 9.591], [10.418, -10.186, 9.591], [10.418, -5.102, 9.591], [5.102, -9.458, 10.001], [5.102, -4.374, 10.001], [12.409, -9.458, 10.001], [12.409, -4.374, 10.001], [6.618, -6.908, 10.485], [6.617, -11.993, 10.484], [13.925, -6.904, 10.489], [13.925, -11.982, 10.491], [1.27, -7.617, 10.919], [1.278, -2.545, 10.899], [8.588, -7.636, 10.892], [8.595, -12.711, 10.896], [4.787, -7.619, 11.048], [4.791, -2.543, 11.05], [12.102, -7.626, 11.061], [12.102, -12.714, 11.049], [2.927, -8.91, 11.255], [2.946, -3.824, 11.267], [10.249, -8.914, 11.272], [10.244, -3.831, 11.269], [0.178, -9.426, 11.346], [0.191, -4.355, 11.349], [7.522, -9.451, 11.342], [7.513, -4.358, 11.329], [3.058, -6.367, 11.372], [3.055, -1.29, 11.35], [10.381, -6.373, 11.374], [10.393, -11.451, 11.376], [5.068, -8.904, 12.743], [5.117, -3.809, 12.784], [12.401, -8.899, 12.766], [12.381, -13.979, 12.758], [0.751, -6.897, 12.831], [0.753, -1.784, 12.788], [8.071, -6.876, 12.775], [8.099, -12.005, 12.775], [5.239, -6.372, 12.851], [5.217, -11.451, 12.841], [12.543, -6.384, 12.884], [12.557, -11.464, 12.872], [3.391, -10.185, 13.051], [3.418, -5.101, 13.129], [10.74, -10.201, 13.111], [10.721, -5.127, 13.114], [6.902, -10.227, 13.164], [6.902, -5.089, 13.133], [14.24, -10.188, 13.177], [14.198, -5.094, 13.166], [1.605, -9.478, 13.708], [1.625, -4.371, 13.703], [8.963, -9.487, 13.772], [8.913, -4.403, 13.746], [3.104, -6.914, 14.235], [3.112, -1.814, 14.2], [10.421, -6.953, 14.274], [10.411, -12.008, 14.28], [5.07, -7.673, 14.554], [5.054, -2.539, 14.6], [12.412, -7.709, 14.614], [12.402, -12.733, 14.562], [1.204, -7.71, 14.706], [1.21, -2.552, 14.63], [8.502, -7.656, 14.612], [8.511, -12.742, 14.673], [6.764, -8.854, 14.657], [6.736, -3.842, 14.82], [14.128, -8.88, 14.726], [14.067, -13.971, 14.723], [4.053, -9.487, 14.942], [4.06, -4.358, 15.007], [11.567, -9.57, 14.994], [11.482, -4.465, 14.979], [6.798, -6.354, 14.927], [6.835, -11.522, 14.884], [14.123, -6.434, 15.014], [14.122, -11.538, 15.034], [5.069, -12.151, 17.42], [2.248, -17.188, 17.315], [13.946, -16.598, 17.158], [11.07, -12.452, 17.349], [8.257, -17.432, 17.416], [8.083, -12.186, 17.446], [4.994, -17.447, 17.402], [2.101, -12.28, 17.304], [13.897, -21.838, 17.156], [11.05, -17.377, 17.376], [6.497, -19.825, 17.47], [4.132, -14.815, 17.113], [1.181, -9.551, 17.391], [11.797, -20.007, 17.05], [9.203, -14.709, 17.398], [6.708, -15.236, 16.676], [3.777, -9.804, 16.962], [1.054, -14.754, 17.333], [11.941, -14.898, 17.017], [9.235, -19.956, 17.31], [5.11, -15.541, 19.547], [2.255, -10.618, 19.644], [13.853, -20.628, 19.563], [10.983, -15.534, 19.581], [8.056, -10.501, 19.668], [7.965, -15.668, 19.624], [5.096, -10.501, 19.662], [2.244, -15.531, 19.616], [13.912, -15.582, 19.603], [11.004, -20.654, 19.562], [6.583, -13.102, 19.594], [3.567, -18.174, 19.643], [0.615, -13.054, 19.524], [12.603, -13.053, 19.52], [9.59, -18.168, 19.67], [6.565, -18.118, 19.576], [3.663, -13.125, 19.493], [0.7, -7.874, 19.442], [12.516, -18.144, 19.411], [9.525, -13.061, 19.593], [8.048, -13.91, 21.827], [5.125, -18.994, 21.827], [2.202, -13.91, 21.827], [13.894, -13.91, 21.827], [10.971, -18.994, 21.827], [5.125, -13.91, 21.827], [2.202, -8.826, 21.827], [13.894, -18.994, 21.827], [10.971, -13.91, 21.827], [8.048, -18.994, 21.827], [6.586, -16.452, 21.827], [3.663, -11.368, 21.827], [0.74, -16.452, 21.827], [12.432, -16.452, 21.827], [9.509, -11.368, 21.827], [6.586, -11.368, 21.827], [3.663, -16.452, 21.827], [0.74, -11.368, 21.827], [12.432, -21.537, 21.827], [9.509, -16.452, 21.827], [5.125, -12.215, 24.142], [2.202, -17.3, 24.142], [13.894, -17.3, 24.142], [10.971, -12.215, 24.142], [8.048, -17.3, 24.142], [8.048, -12.215, 24.142], [5.125, -17.3, 24.142], [2.202, -12.215, 24.142], [13.894, -22.384, 24.142], [10.971, -17.3, 24.142], [6.586, -19.842, 24.142], [3.663, -14.757, 24.142], [0.74, -9.673, 24.142], [12.432, -19.842, 24.142], [9.509, -14.757, 24.142], [6.586, -14.757, 24.142], [3.663, -9.673, 24.142], [0.74, -14.757, 24.142], [12.432, -14.757, 24.142], [9.509, -19.842, 24.142]]}, "structure_relaxed_by_DFT": {"cell_angstrom": [[0.0, -10.169, 0.0], [14.615, -5.084, 0.0], [0.0, 0.0, 29.642]], "elements": ["O", "O", "O", "O", "O", "O", "O", "O", "O", "O", "O", "O", "Zr", "Zr", "Zr", "Zr", "Zr", "Zr", "Zr", "Zr", "O", "O", "O", "O", "O", "O", "O", "O", "Zr", "Zr", "Zr", "Zr", "Zr", "Zr", "Zr", "Zr", "O", "O", "O", "O", "O", "O", "O", "O", "O", "O", "O", "O", "O", "O", "O", "O", "O", "O", "O", "O", "O", "O", "O", "O", "Zr", "Zr", "Zr", "Zr", "Zr", "Zr", "Zr", "Zr", "O", "O", "O", "O", "O", "O", "O", "O", "Zr", "Zr", "Zr", "Zr", "Zr", "Zr", "Zr", "Zr", "O", "O", "O", "O", "O", "O", "O", "O", "O", "O", "O", "O", "O", "O", "O", "O", "O", "O", "O", "O", "O", "O", "O", "O", "Zr", "Zr", "Zr", "Zr", "Zr", "Zr", "Zr", "Zr", "O", "O", "O", "O", "O", "O", "O", "O", "Zr", "Zr", "Zr", "Zr", "Zr", "Zr", "Zr", "Zr", "O", "O", "O", "O", "O", "O", "O", "O", "O", "O", "O", "O", "Pt", "Pt", "Pt", "Pt", "Pt", "Pt", "Pt", "Pt", "Pt", "Pt", "Pt", "Pt", "Pt", "Pt", "Pt", "Sn", "Sn", "Sn", "Sn", "Sn", "Pt", "Pt", "Pt", "Pt", "Pt", "Pt", "Pt", "Pt", "Pt", "Pt", "Pt", "Pt", "Pt", "Pt", "Pt", "Sn", "Sn", "Sn", "Sn", "Sn", "Pt", "Pt", "Pt", "Pt", "Pt", "Pt", "Pt", "Pt", "Pt", "Pt", "Pt", "Pt", "Pt", "Pt", "Pt", "Sn", "Sn", "Sn", "Sn", "Sn", "Pt", "Pt", "Pt", "Pt", "Pt", "Pt", "Pt", "Pt", "Pt", "Pt", "Pt", "Pt", "Pt", "Pt", "Pt", "Sn", "Sn", "Sn", "Sn", "Sn"], "positions_angstrom": [[4.822, -8.962, 5.5], [4.822, -3.877, 5.5], [12.129, -8.962, 5.5], [12.129, -14.046, 5.5], [0.413, -6.737, 5.522], [0.413, -1.652, 5.522], [7.721, -6.737, 5.522], [7.721, -11.821, 5.522], [4.932, -6.33, 5.686], [4.932, -11.414, 5.686], [12.239, -6.33, 5.686], [12.239, -11.414, 5.686], [3.23, -10.152, 5.941], [3.23, -5.068, 5.941], [10.538, -10.152, 5.941], [10.538, -5.068, 5.941], [6.601, -10.244, 5.969], [6.601, -5.159, 5.969], [13.908, -10.244, 5.969], [13.908, -5.159, 5.969], [1.313, -9.323, 6.035], [1.313, -4.239, 6.035], [8.621, -9.323, 6.035], [8.621, -4.239, 6.035], [2.828, -6.889, 6.818], [2.828, -1.805, 6.818], [10.136, -6.889, 6.818], [10.136, -11.974, 6.818], [4.805, -7.635, 7.251], [4.805, -2.55, 7.251], [12.112, -7.635, 7.251], [12.112, -12.719, 7.251], [0.976, -7.603, 7.267], [0.976, -2.519, 7.267], [8.283, -7.603, 7.267], [8.283, -12.688, 7.267], [6.502, -8.898, 7.598], [6.502, -3.813, 7.598], [13.809, -8.898, 7.598], [13.809, -13.982, 7.598], [3.626, -9.427, 7.717], [3.626, -4.342, 7.717], [10.934, -9.427, 7.717], [10.934, -4.342, 7.717], [6.559, -6.336, 7.718], [6.559, -11.421, 7.718], [13.867, -6.336, 7.718], [13.867, -11.421, 7.718], [1.343, -8.905, 9.092], [1.343, -3.821, 9.092], [8.65, -8.905, 9.092], [8.65, -3.821, 9.092], [4.204, -6.914, 9.13], [4.204, -1.83, 9.13], [11.512, -6.914, 9.13], [11.512, -11.998, 9.13], [1.444, -6.356, 9.201], [1.444, -1.271, 9.201], [8.752, -6.356, 9.201], [8.752, -11.44, 9.201], [6.929, -10.147, 9.422], [6.929, -5.062, 9.422], [14.237, -10.147, 9.422], [14.237, -5.062, 9.422], [3.11, -10.186, 9.591], [3.11, -5.102, 9.591], [10.418, -10.186, 9.591], [10.418, -5.102, 9.591], [5.102, -9.458, 10.001], [5.102, -4.374, 10.001], [12.409, -9.458, 10.001], [12.409, -4.374, 10.001], [6.618, -6.916, 10.468], [6.618, -11.998, 10.469], [13.924, -6.909, 10.473], [13.925, -11.988, 10.473], [1.268, -7.618, 10.917], [1.276, -2.547, 10.898], [8.587, -7.635, 10.891], [8.594, -12.712, 10.894], [4.788, -7.618, 11.05], [4.791, -2.54, 11.053], [12.104, -7.625, 11.062], [12.103, -12.712, 11.049], [2.924, -8.908, 11.251], [2.944, -3.822, 11.264], [10.247, -8.911, 11.271], [10.241, -3.83, 11.263], [0.18, -9.43, 11.341], [0.193, -4.359, 11.344], [7.53, -9.456, 11.338], [7.517, -4.362, 11.321], [3.06, -6.366, 11.363], [3.058, -1.288, 11.341], [10.386, -6.371, 11.367], [10.395, -11.448, 11.369], [5.077, -8.908, 12.72], [5.124, -3.811, 12.769], [12.41, -8.907, 12.754], [12.384, -13.987, 12.737], [0.762, -6.892, 12.81], [0.761, -1.786, 12.77], [8.083, -6.868, 12.759], [8.106, -12.003, 12.761], [5.247, -6.369, 12.826], [5.226, -11.453, 12.818], [12.549, -6.394, 12.865], [12.566, -11.47, 12.847], [3.395, -10.187, 13.043], [3.422, -5.109, 13.12], [10.742, -10.204, 13.107], [10.715, -5.133, 13.112], [6.903, -10.232, 13.16], [6.901, -5.08, 13.136], [14.241, -10.188, 13.183], [14.202, -5.101, 13.166], [1.61, -9.491, 13.714], [1.627, -4.387, 13.712], [8.972, -9.502, 13.802], [8.913, -4.406, 13.75], [3.116, -6.931, 14.209], [3.12, -1.83, 14.159], [10.425, -6.965, 14.257], [10.423, -12.022, 14.239], [5.086, -7.67, 14.529], [5.056, -2.536, 14.587], [12.415, -7.705, 14.591], [12.402, -12.741, 14.529], [1.21, -7.707, 14.683], [1.228, -2.557, 14.615], [8.5, -7.652, 14.599], [8.515, -12.737, 14.661], [6.77, -8.846, 14.638], [6.736, -3.84, 14.827], [14.132, -8.877, 14.727], [14.073, -13.965, 14.707], [4.078, -9.512, 14.915], [4.062, -4.371, 14.977], [11.581, -9.572, 14.967], [11.515, -4.496, 14.94], [6.799, -6.337, 14.901], [6.834, -11.516, 14.865], [14.132, -6.432, 14.98], [14.112, -11.532, 14.998], [5.079, -12.163, 17.366], [2.165, -17.207, 17.301], [13.945, -16.582, 17.106], [11.013, -12.426, 17.314], [8.272, -17.447, 17.371], [8.077, -12.2, 17.402], [4.926, -17.457, 17.335], [2.107, -12.303, 17.266], [13.843, -21.856, 17.119], [11.065, -17.342, 17.349], [6.505, -19.785, 17.418], [4.049, -14.831, 17.075], [1.205, -9.588, 17.35], [11.805, -19.97, 17.034], [9.198, -14.701, 17.339], [6.664, -15.251, 16.697], [3.779, -9.829, 16.92], [1.021, -14.773, 17.303], [11.942, -14.863, 16.987], [9.238, -19.988, 17.289], [5.139, -15.561, 19.479], [2.251, -10.652, 19.594], [13.847, -20.661, 19.514], [10.962, -15.532, 19.527], [8.01, -10.509, 19.611], [7.969, -15.697, 19.556], [5.087, -10.498, 19.584], [2.29, -15.516, 19.556], [13.918, -15.584, 19.534], [10.995, -20.674, 19.503], [6.572, -13.113, 19.526], [3.564, -18.176, 19.585], [0.595, -13.07, 19.442], [12.599, -13.079, 19.426], [9.603, -18.17, 19.601], [6.513, -18.109, 19.544], [3.688, -13.121, 19.471], [0.696, -7.93, 19.434], [12.508, -18.17, 19.381], [9.502, -13.071, 19.564], [8.047, -13.907, 21.757], [5.124, -18.991, 21.757], [2.201, -13.907, 21.757], [13.893, -13.907, 21.757], [10.97, -18.991, 21.757], [5.124, -13.907, 21.757], [2.201, -8.822, 21.757], [13.893, -18.991, 21.757], [10.97, -13.907, 21.757], [8.047, -18.991, 21.757], [6.586, -16.449, 21.757], [3.662, -11.365, 21.757], [0.74, -16.449, 21.757], [12.432, -16.449, 21.757], [9.509, -11.365, 21.757], [6.586, -11.365, 21.757], [3.662, -16.449, 21.757], [0.739, -11.365, 21.757], [12.432, -21.533, 21.757], [9.508, -16.449, 21.757], [5.124, -12.212, 24.072], [2.201, -17.296, 24.072], [13.893, -17.296, 24.072], [10.97, -12.212, 24.072], [8.047, -17.296, 24.072], [8.047, -12.212, 24.072], [5.124, -17.296, 24.072], [2.201, -12.212, 24.072], [13.893, -22.381, 24.072], [10.97, -17.296, 24.072], [6.586, -19.838, 24.072], [3.662, -14.754, 24.072], [0.74, -9.67, 24.072], [12.432, -19.838, 24.072], [9.509, -14.754, 24.072], [6.586, -14.754, 24.072], [3.662, -9.67, 24.072], [0.739, -14.754, 24.072], [12.432, -14.754, 24.072], [9.509, -19.838, 24.072]]}, "run_times": ["search of a film's placings with PET-MAD (224 atoms): 324 s on 16 vCPUs (AMD EPYC).", "r²SCAN+rVV10 relaxation of a slab, 6 runs (80 to 224 atoms): 120 to 4,960 s each on 16 vCPUs (AMD EPYC, Intel Xeon).", "r²SCAN+rVV10 levels of a slab (224 atoms): 954 s on 16 vCPUs (Intel Xeon)."]}